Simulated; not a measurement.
{"formula": "C14H10Br2HgN4S2", "space_group": "C2/c", "property": "Bader charges", "method": {"name": "r²SCAN+rVV10, with Bader's analysis of the density", "program": "our DFT code", "known_error": "In our tests on over 100 crystals, our DFT code's and VASP's mean charges of an element differed by 0.01 e in the median, and by about 0.3 e at most, in perchlorates, where our DFT code's match a calculation with all the electrons."}, "notes": ["Sites are numbered by element in the order of the structure's list, and are given only where an element's atoms differ by 0.05 e or more.", "A Bader charge is not an oxidation state: in a salt it's usually smaller, and in an alloy it also counts how the atoms share the space.", "Our own script averages the atoms' charges, and gives any maximum of the density on a bond between two like atoms of a non-metal or metalloid to those atoms.", "The values leave out spin–orbit coupling.", "The remaining notes are on the crystal's structure and ground state.", "The gap in r²SCAN+rVV10 is typically 20 to 30% too narrow, by our tests."], "values": {"mean_charges_e": {"Hg": 0.77, "C": 0.2, "N": -0.99, "H": 0.1, "S": 0.15, "Br": -0.49}, "charges_of_unlike_sites_e": {"C1": 0.0, "C2": 0.45, "C3": 0.53, "C4": 0.46, "C5": -0.01, "C6": 0.02, "C7": -0.03, "N1": -0.7, "N2": -1.29}, "mean_basin_volumes_Å3": {"Hg": 23.9, "C": 10.6, "N": 14.5, "H": 6.3, "S": 25.2, "Br": 41.2}}, "structure": {"cell": {"a": 16.165, "b": 12.366, "c": 9.738, "beta": 117.42}, "sites": [["Hg", "4e", 0, 0.2438, 0.25], ["C", "8f", 0.031, 0.0943, 0.827], ["C", "8f", 0.0598, 0.1957, 0.8986], ["C", "8f", 0.1035, 0.4842, 0.2308], ["C", "8f", 0.1473, 0.3387, 0.1338], ["C", "8f", 0.1556, 0.4457, 0.6906], ["C", "8f", 0.2043, 0.4022, 0.095], ["C", "8f", 0.207, 0.4872, 0.6212], ["N", "8f", 0.0303, 0.2888, 0.8252], ["N", "8f", 0.0976, 0.3782, 0.2003], ["H", "8f", 0.0569, 0.0197, 0.8915], ["H", "8f", 0.0659, 0.4855, 0.7903], ["H", "8f", 0.1552, 0.3601, 0.7129], ["H", "8f", 0.2435, 0.3654, 0.0421], ["H", "8f", 0.2485, 0.4345, 0.5881], ["S", "8f", 0.1387, 0.1972, 0.0979], ["Br", "8f", 0.1307, 0.1789, 0.5072]], "relaxed_in": "r²SCAN+rVV10", "starting_structure": "a measured one from the Crystallography Open Database"}, "ground_state": {"method": "r²SCAN+rVV10", "program": "our DFT code", "energy_above_hull_meV_per_atom": 319, "magnetic_order": "none"}, "run_times": {"this_property": ["Our DFT code, r²SCAN+rVV10 single point with Bader charges (66 atoms, 48 k-points): 39 s on 16 vCPUs (AMD EPYC)."]}}